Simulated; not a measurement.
{"formula": "BaNiF5", "space_group": "Immm", "property": "electric field gradients and quadrupole couplings", "method": {"name": "r²SCAN+U (U = 2.4 eV on Ni)", "program": "our DFT code", "known_error": "In our tests on 74 crystals, none a known magnet or with a U, 83 quadrupole couplings lay typically 10% from the measured ones, but small ones can be far off, and in four salts with nearly degenerate d orbitals Fe's Mössbauer splittings were mostly 1.6 to 3 times too large."}, "notes": ["The gradients are for atoms at rest. Vzz is the tensor's principal value of largest size. A coupling is the size of eQVzz/h, for the isotope's tabulated quadrupole moment Q (Stone, IAEA, INDC(NDS)-0833, 2021). A site's number counts its element's sites in the structure's order.", "The gradient at Ni is less sure than the known error says. In our repeats of gradients over 0.3 × 10²¹ V/m² that passed our other checks, our DFT code's and VASP's sizes differed by over a quarter at 17 of 48 sites of Ni and 12 of 44 of Ir, against 4% of all others.", "The gradients are those of the magnetic state, whose order, uneven filling of the orbitals or slight distortion can give a site a gradient or an asymmetry that the structure's symmetry forbids. Where it makes a site's atoms differ, the largest is given. An NQR line leaves out the hyperfine field of that order, which would split it.", "The remaining notes are on the crystal's structure and ground state.", "In our tests on five chlorides and bromides, the gap in r²SCAN with a U was up to 1.5 eV too narrow. We have tested no fluoride, whose gap may be several eV too narrow.", "r²SCAN+U can choose the wrong magnetic order, or give one to a crystal that really has none."], "caution": "Some of these results are doubtful; see the notes after them.", "structure": {"cell": {"a": 4.229, "b": 5.555, "c": 8.004}, "sites": [["Ba", "2a", 0, 0, 0], ["Ni", "2c", 0.5, 0.5, 0], ["F", "2d", 0.5, 0, 0.5], ["F", "8l", 0, 0.2355, 0.3472]], "relaxed_in": "r²SCAN+U (U = 2.4 eV on Ni)", "starting_structure": "a calculated one from the Alexandria database"}, "values": {"sites": {"Ba": {"Vzz_1e21_V_per_m2": -5.5, "asymmetry": 0.82, "Vzz_axis": "along b (towards a neighbouring F)", "isotope": "137Ba", "quadrupole_coupling_size_MHz": 31.4, "highest_NQR_line_MHz": 17.4}, "Ni": {"Vzz_1e21_V_per_m2": -4.5, "asymmetry": 0.01, "isotope": "61Ni", "quadrupole_coupling_size_MHz": 17.6, "highest_NQR_line_MHz": 8.82}, "F1": {"Vzz_1e21_V_per_m2": 11.8, "asymmetry": 0.39}, "F2": {"Vzz_1e21_V_per_m2": 15.7, "asymmetry": 0.08}}}, "ground_state": {"method": "r²SCAN+U", "program": "our DFT code", "energy_above_hull_meV_per_atom": 31, "magnetic_order": "antiferromagnetic"}, "notes_on_the_results": {"notes": ["Where the asymmetry is near 1, Vzz's sign and axis say little.", "The remaining notes are on the crystal's structure and ground state.", "The crystal's relaxation moved far from the starting structure.", "The crystal's relaxation began in space group C2/c with 14 atoms in the primitive cell, and ended within 0.03 Å of the higher symmetry of space group Immm.", "The crystal lies 31 meV per atom above another structure of this formula, one built by analogy with a form of BaMnF₅, in space group P2_12_12_1.", "The electrons with a U may settle in several states, and this is the lowest that a search found in this cell."]}, "run_times": {"this_property": ["Our DFT code, r²SCAN+U single point with electric field gradients (14 atoms, 196 k-points, spin-polarised): 34 s on 16 vCPUs (AMD EPYC)."]}}